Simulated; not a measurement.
{"formula": "YPd4Sn3", "space_group": "Pm", "property": "Mössbauer parameters", "of": {"nucleus": "119Sn"}, "method": {"name": "r²SCAN", "program": "dft", "known_error": "In our tests its isomer shifts missed 27 measured ones by 0.12 mm/s on average, and its splittings were typically a quarter off, and too large for tin(II)."}, "notes": ["The parameters are for atoms at rest. Velocities are for the γ ray of 23.87 keV. The splitting has the sign of eQVzz, for the excited level's tabulated quadrupole moment Q of −132 mb (Stone, IAEA, INDC(NDS)-0833, 2021). A site's number counts its element's sites in the structure's order.", "The isomer shift is against CaSnO₃ or SnO₂, from the density at the nucleus by a straight line that is fitted to the measured shifts of 27 sites. How well it ranks similar crystals hasn't been tested.", "Spin–orbit coupling is left out, which can move the gradients at and beside Sn. In our tests it moved some heavy elements' by next to nothing, and Bi's in Bi₂Se₃ by over half.", "Where the asymmetry is near 1, the signs and Vzz's axis say little."], "values": {"sites": {"Sn1": {"isomer_shift_mm_per_s": 1.85, "quadrupole_splitting_mm_per_s": 1.39, "Vzz_1e21_V_per_m2": -14.9, "asymmetry": 0.89, "Vzz_axis": "at 58° to its shortest bond (to Pd)"}, "Sn2": {"isomer_shift_mm_per_s": 1.88, "quadrupole_splitting_mm_per_s": 0.75, "Vzz_1e21_V_per_m2": 7.9, "asymmetry": 0.98}, "Sn3": {"isomer_shift_mm_per_s": 1.78, "quadrupole_splitting_mm_per_s": -1.16, "Vzz_1e21_V_per_m2": 14.0, "asymmetry": 0.1, "Vzz_axis": "at 63° to its shortest bond (to Pd)"}}, "mean_isomer_shift_mm_per_s": 1.84}, "structure": {"cell": {"a": 5.553, "b": 4.437, "c": 6.31, "beta": 93.31}, "sites": [["Y", "1a", 0, 0, 0], ["Pd", "1a", 0.3507, 0, 0.6459], ["Pd", "1a", 0.4882, 0, 0.1637], ["Pd", "1b", 0.0143, 0.5, 0.6941], ["Pd", "1b", 0.8018, 0.5, 0.2454], ["Sn", "1a", 0.8145, 0, 0.5062], ["Sn", "1b", 0.2878, 0.5, 0.3434], ["Sn", "1b", 0.5319, 0.5, 0.8638]], "relaxed_in": "r²SCAN", "starting_structure": "a calculated one from the Open Quantum Materials Database"}, "ground_state": {"method": "r²SCAN", "program": "dft", "energy_above_hull_meV_per_atom": 66, "magnetic_order": "none"}, "notes_on_the_results": {"notes": ["At Sn2 the asymmetry is so near 1 that the quadrupole splitting and Vzz have no sign.", "By Löwdin's projections, Sn1's valence shell holds 1.42 s and 2.73 p electrons, of which the p orbital along the axis of Vzz holds 1.05 electrons, and the two across it 0.84 each on average; Sn2's valence shell holds 1.44 s and 2.69 p electrons, of which the p orbital along the axis of Vzz holds 0.98 electrons, and the two across it 0.86 each on average; Sn3's valence shell holds 1.41 s and 2.74 p electrons, of which the p orbital along the axis of Vzz holds 0.78 electrons, and the two across it 0.98 each on average. These counts move charge from anions to cations, so they compare only between sites with like neighbours, and to about 0.03 electron. In our tests such counts followed large changes of a gradient, but not always those of about 10%. In a few test crystals an s electron was worth about +3.6 mm/s of shift, and a p electron −0.4."]}, "run_times": {"this_property": ["r²SCAN single point with electric field gradients, 2 runs (8 atoms): 31 s (1,200 k-points) and 62 s (2,520 k-points) on 16 vCPUs (AMD EPYC).", "r²SCAN single point (8 atoms, 576 k-points): 32 s on 16 vCPUs (AMD EPYC).", "Together these used 33 vCPU-minutes."]}}